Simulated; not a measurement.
{"formula": "Ti3Pd4Sb4", "space_group": "I-42m", "property": "relaxed structure and formation energy", "method": {"name": "r²SCAN", "program": "dft", "known_error": "On compounds other than oxides and halides in our tests, it missed measured formation enthalpies by 0.06 eV per atom and volumes by 1.6% on average. Its competing phases and elements may have used one too. Put on one zero, their energies agreed within 0.13 meV per atom in nine of ten, but about one magnetic run in fifty ended in another state."}, "notes": ["A learned potential took the relaxation's first steps, and DFT finished it. No distortion of lower symmetry was looked for, except any that an order of spins or orbitals brings, so the crystal may be unstable against one.", "The values with spin–orbit coupling rest on a further run, with no atom moved. All the others leave it out.", "The hull is built from a list of measured and predicted phases of these elements, in the same method. Most of those were relaxed by a learned potential and then loosely by DFT, which in a few left the potential's cell as it was.", "In our tests the cohesive energies of 22 transition metals missed by 0.4 eV per atom on average, and a compound carries its elements' errors in proportion.", "A label such as Ti1 counts that element's sites, in the structure's order.", "Our list of phases has no other structure of this formula, so none was compared."], "caution": "Some of these results are doubtful; see the notes after them.", "values": {"formation_energy_eV_per_atom": -0.656, "energy_above_hull_meV_per_atom": 0, "cohesive_energy_eV_per_atom": 4.35, "band_gap_eV": 0.75, "gap_is_direct": false, "least_direct_gap_eV": 0.96, "density_g_per_cm3": 7.55, "volume_Å3_per_atom": 21.12, "magnetic_order": "none", "formation_energy_with_spin_orbit_eV_per_atom": -0.653, "band_gap_with_spin_orbit_eV": 0.72, "least_direct_gap_with_spin_orbit_eV": 0.92, "dimensions_of_bonding": 3, "is_polar": false, "nearest_neighbours_Å": {"Ti–Pd": 2.59, "Pd–Sb": 2.63}, "neighbours": {"Ti1": "4 Pd at 2.59 Å and 6 Sb (4 at 3.09 and 2 at 3.21 Å)", "Ti2": "4 Pd at 2.64 Å and 6 Sb (2 at 3.04 and 4 at 3.09 Å)", "Pd": "3 Ti (1 at 2.59 and 2 at 2.64 Å) and 4 Sb (1 at 2.63, 1 at 2.65 and 2 at 2.70 Å)", "Sb1": "4 Pd at 2.70 Å and 4 Ti (2 at 3.04 and 2 at 3.09 Å)", "Sb2": "4 Pd (2 at 2.63 and 2 at 2.65 Å) and 5 Ti (4 at 3.09 and 1 at 3.21 Å)"}, "lowest_mixture_of_other_formulas": [{"formula": "TiSb", "space_group": "P6_3/mmc", "share_of_atoms": 0.409, "formation_energy_eV_per_atom": -0.567, "structure_is_from": "the Materials Project"}, {"formula": "PdSb", "space_group": "P6_3/mmc", "share_of_atoms": 0.318, "formation_energy_eV_per_atom": -0.429, "structure_is_from": "the Materials Project"}, {"formula": "TiPd3", "space_group": "P6_3/mmc", "share_of_atoms": 0.273, "formation_energy_eV_per_atom": -0.658, "structure_is_from": "the Materials Project"}], "energy_above_that_mixture_meV_per_atom": -108}, "structure": {"cell": {"a": 6.179, "c": 12.173}, "sites": [["Ti", "2a", 0, 0, 0], ["Ti", "4d", 0, 0.5, 0.25], ["Pd", "8i", 0.2358, 0.2358, 0.1293], ["Sb", "4c", 0, 0.5, 0], ["Sb", "4e", 0, 0, 0.2635]], "relaxed_in": "r²SCAN", "before_relaxation": {"source": "a calculated one from the Open Quantum Materials Database", "space_group": "I-42m", "cell": {"a": 6.195, "c": 12.251}, "sites": [["Ti", "2a", 0, 0, 0], ["Ti", "4d", 0, 0.5, 0.25], ["Pd", "8i", 0.2365, 0.2365, 0.129], ["Sb", "4c", 0, 0.5, 0], ["Sb", "4e", 0, 0, 0.263]]}}, "notes_on_the_results": {"notes": ["The formation energy is relative to ω-Ti (lower in r²SCAN than its usual form), fcc Pd (ferromagnetic in r²SCAN, unlike the real metal; the moments lower it by about 10 meV per atom) and rhombohedral Sb.", "The relaxed crystal is itself among the listed phases, one from OQMD.", "No moments survive from a start with parallel spins.", "The band gap is indirect, from the zone-boundary point k = (0.5, 0.5, 0) to the zone-boundary point k = (0, 0, 1). The least direct gap lies at Γ. Here k is in the reciprocal axes of the conventional cell.", "Without spin–orbit coupling, a narrow gap in r²SCAN of a compound of Sb, Te, Hg or Tl can be too wide as well as too narrow."]}, "run_times": {"relaxation_and_ground_state": ["The learned potential PET-MAD, first guess at the structure, which DFT may not use (11 atoms): 11 s on 4 vCPUs (AMD EPYC).", "r²SCAN single point, 4 runs (11 atoms): from 14 s (75 k-points) to 24 s (6×6×6 k-mesh) on 4 vCPUs (AMD EPYC), summing to 81 s.", "r²SCAN relaxation (11 atoms, 75 k-points, 4 steps): 20 s on 4 vCPUs (AMD EPYC).", "r²SCAN single point with band energies, 2 runs (11 atoms, 5×5×5 k-mesh): 15 s (bands at 10 k-points) and 42 s (bands at 62 k-points) on 4 vCPUs (AMD EPYC).", "r²SCAN+SOC single point with band energies (11 atoms, 75 k-points, bands at 10 k-points): 23 s on 16 vCPUs (AMD EPYC).", "Together these used 17 vCPU-minutes."]}}